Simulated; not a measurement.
{"defect": "a dangling bond on Ga, backed by three As", "passivant": "H", "place": "0.8 Å into the In₀.₅Ga₀.₅As from interface 2, the lower (110) face of In₀.₅Ga₀.₅As under Al₂O₃", "stack": "Al₂O₃ on In₀.₅Ga₀.₅As(110)", "series": ["one dangling bond's passivants (at H118, a dangling bond on Ga, backed by three As) in a stack of Al₂O₃ on In₀.₅Ga₀.₅As(110), by the passivant", "H on the dangling bonds in a stack of Al₂O₃ on In₀.₅Ga₀.₅As(110)"], "model": "The clean cell has 262 atoms and is 11.8 × 12.5 Å in the plane. It repeats 18 Å of In₀.₅Ga₀.₅As and 12 Å of amorphous Al₂O₃, with no vacuum. The cell is a periodic stack of 18 Å of In₀.₅Ga₀.₅As(110), at its own r²SCAN lattice in the plane, and 12 Å of amorphous Al₂O₃, of about 3.2 g/cm³. The alloy is ordered, with In and Ga in alternate (110) planes, and Ga in the outer ones. The channel's two faces have 8 Ga–O, 4 As–Al, 2 Ga–H and 2 As–H bonds. The film has just enough oxygen to close every shell. The learned potentials NEP89 and PET-MAD melted the film and cooled it over about 110 ps, with restraints that kept the faces' chosen bonds, the layers and a small dipole, and kept it from crystallising. It was chosen from several such quenches for a clean gap and a weak field in the channel, in r²SCAN. r²SCAN made and undid 12 defects in it, to let it settle, and relaxed its atoms and its period. A real interface has many local structures, and this is only one model. Its faces' As was allowed to bond to the film's metal but not to O, which sets a large dipole. Six As and two Ga atoms there are threefold. In HSE06 the film's bands, and probably its defects' levels with them, lie 1.5 eV lower against the channel than on a cation-terminated (001) face, and the barrier for electrons is 1.2 eV in place of 2.8. Measured barriers are nearer the latter.", "method": "Plane-wave PAW DFT in our DFT code, with waves that fade out about a cutoff of 510 eV and end at 561, the one k-point (¼, ¼, ¼) and 0.01 eV of Gaussian smearing. The meta-GGA r²SCAN and the screened hybrid HSE06 each relaxed all the atoms, at a fixed lattice. The learned potential PET-MAD, which knows no charge, relaxed 9 starts of the bare defect and 11 with the passivant, and proposed their forms. Rough neutral single points, and then the relaxed states' orbitals, suggested which charges could be stable with the Fermi level between about -1.6 and 2.2 eV on HSE06's scale below. No charge past ±4 was tried, nor past ±2 in a cell that differs from the clean one only by an O atom or an added H. r²SCAN relaxed the likeliest forms, and any that were built by rule, with the charge +1, 0 or −1 when bare and 0 with the passivant. In each charge that the passivated one held, it also relaxed any new form among the lowest two that another learned potential found from those forms and 32 or more distortions. HSE06 relaxed the lowest of them, and further starts. Each charge's lowest state was then solved again with a free spin and a search for lower electronic states. A charge counts only if it stays at the defect, and its periodic images are removed by this study's own solution of Komsa and Pasquarello's model for layered dielectrics. The single points are only of the charges that HSE06 holds. So small a cell can't show a shallow level. A layer's band edges are calculated apart, in the same functional on a k-mesh, and lined up by the potential at its inner atoms. They are the bulk material's, and lack a thin layer's confinement, though a monolayer's are those of the lone sheet. A crystal's have r²SCAN's shift from spin–orbit coupling, which nothing else has, and a glass's lie in the tails of its bands. No energy has vibrations or temperature.", "known_errors": "Against 10 measured activation energies of H₂'s reaction with dangling bonds and of the H's loss, with zero-point terms, HSE06 was 0.35 eV off on average (16% of their size). That missed our marks, but beat predicting no change between like cases. The others' mean misses were: HISS 0.36 eV (17%), r²SCAN 0.39 eV (18%). At the Si and Ge of a channel, its barriers counted from H₂ in the gas were on average 0.33 eV too low (21%), and its energies to free an H atom 0.48 eV too high (18%). Some of the measured barriers count from H₂ dissolved in the oxide, which could move that first error by 0.1 eV (6%) either way. Those are all in Si, SiGe, SiC or SiO₂, and no other material's, passivant's or step's energy was checked. r²SCAN's anharmonic X–H stretches were on average 2.6% from 12 measured ones, some of them on free surfaces. That failed our check, as it did no better between like cases than predicting no change. Against 10 measured levels of dangling bonds at Si and SiC under SiO₂, HSE06 was 0.58 eV off on average (28% of the gap). That failed our check, as it did no better between like cases than predicting no change. On Si its +1/0 levels were on average 0.31 eV too low (28%), and its 0/−1 levels 0.13 eV too high (12%). On SiC those of a C adatom over a second-layer C, which may not be the measured centre, were 2.01 eV too high (62%). Against 46 measured levels of main-group defects in bulk crystals, placed in the middle of such stacks' channels, HSE06 gave a value for 43, and was 0.13 eV off on average (7% of the gap). That missed our marks, but beat predicting no change between like cases. Against 24 measured levels of transition metals placed likewise, HSE06 was 0.18 eV off on average (13% of the gap). That passed our check. Against 9 measured levels in insulators, which are less surely assigned, HSE06 gave a value for 7, and was 0.54 eV off on average (8% of the insulator's calculated gap), mostly too low. That missed our marks, but beat predicting no change between like cases. Against 36 measured valence offsets at insulators, HSE06 was 0.73 eV off on average (36% of their size), mostly too low. That missed our marks, but beat predicting no change between like cases. HSE06's isotropic hyperfine couplings were a median of 22% from 9 measured ones. That missed our marks, but beat predicting no change between like cases. This stack's HSE06 barrier for holes from In₀.₅Ga₀.₅As into amorphous Al₂O₃, as a mean over its interfaces, is 1.04 eV (39%) over one laboratory's measurement. This stack's HSE06 barrier for electrons from the valence edge of In₀.₅Ga₀.₅As into amorphous Al₂O₃, as a mean over its interfaces, is 1.63 eV (48%) under the median of 2 laboratories' measurements. A 4×4 k-mesh moved r²SCAN's formation energies of seven defects by up to 0.03 eV (about 1%) in a stack on Si that is 12 Å wide, and a Si vacancy's by 0.18 eV (about 5%) in one of 11 Å. The search for forms had one round unless the method says two, and it can miss a lower one, above all in a glass. After one round, a harder search put some charge over 0.1 eV lower in r²SCAN in 18 of 70 random defects, by 0.55 eV on average (19% of those formation energies) and up to 1.3. After two, a third round did so in 8 of 50 others, by 0.47 eV on average (23% of those formation energies) and up to 1.0. A state with fewer than two unpaired electrons had our DFT code's light search for lower electronic states, and its standard one lowered none of 180 such states. In 139 defects, VASP's r²SCAN levels on the same structures differed by 0.02 eV on average (0.8% of the first layer's HSE06 gap). In 73 cases drawn at random, a wider search from another seed found a passivated form over 0.1 eV lower in r²SCAN for 21, by up to 3.44 eV (74% of its binding energy). In 69 cases, VASP's r²SCAN binding energy on the same structures differed by 0.03 eV on average (0.5%).", "notes": ["The passivated site is the clean stack's own, which was built round this H.", "In each charge the search preferred forms in which the passivant stays as a cap on that atom. One with other bonds can be lower.", "The lone interstitial: In HSE06's charge +1 it brings the new bond As39–H263.", "Bare: At a level outside the gap of In₀.₅Ga₀.₅As, one of the two charges would in time give its carrier to those bands. It stays at the defect here, since this thin cell's gap is wider or its own atoms hold it.", "With the passivant: No other charge was run, as no form had an orbital at the defect that could take one in that range. This cell can't show a shallow level."], "conventions": "Edges, levels and orbitals count from each functional's own valence edge of In₀.₅Ga₀.₅As, where that layer comes nearest to the bare defect, though a lone interstitial inside that layer counts from the edge at its own place. A built-in field makes that edge vary with depth, which moves any energy that changes the charge. A binding energy is what it takes to remove the passivant, and a reaction energy is negative where passivation gives energy off. An energy at an edge or at mid-gap has the Fermi level there in In₀.₅Ga₀.₅As, and each defect in its lowest held charge. Atoms keep their numbers in the clean stack, added ones follow those, and z runs across the layers. Each near atom is at its periodic image nearest the defect, so a bond may cross the cell's edge. An IAO charge is an atom's charge in our DFT code's intrinsic atomic orbitals.", "band_edges_eV": {"HSE06": {"In₀.₅Ga₀.₅As": {"valence": 0.0, "conduction": 0.52}, "amorphous Al₂O₃": {"valence": -3.28, "conduction": 2.16}}, "HISS": {"In₀.₅Ga₀.₅As": {"valence": 0.0, "conduction": 0.84}, "amorphous Al₂O₃": {"valence": -3.83, "conduction": 2.68}}, "TASK": {"In₀.₅Ga₀.₅As": {"valence": 0.0, "conduction": 0.83}, "amorphous Al₂O₃": {"valence": -2.86, "conduction": 3.26}}, "r²SCAN": {"In₀.₅Ga₀.₅As": {"valence": 0.0, "conduction": 0.19}, "amorphous Al₂O₃": {"valence": -2.64, "conduction": 1.74}}, "G₀W₀ from HSE06, in the bulk crystal, on HSE06's scale, with no like correction to the defect's levels": {"known_error": "G₀W₀'s edges aren't shown to be better than the hybrids'. It has no vertex terms or vibrations, its gap of Si is 1.41 eV, or 26% over the 1.12 measured at room temperature, and a start from r²SCAN made seven crystals' gaps 6 to 15% narrower.", "In₀.₅Ga₀.₅As": {"valence": -0.53, "conduction": 0.14}}}, "binding_energy_eV": {"against a free H atom": {"with both in charge 0": {"HSE06": 3.03, "HISS": 3.13, "r²SCAN": 3.09}, "at the valence edge": {"HSE06": 1.81, "HISS": 1.69, "r²SCAN": 2.18}, "at mid-gap": {"HSE06": 2.07, "HISS": 2.11, "r²SCAN": 2.27}, "at the conduction edge": {"HSE06": 2.33, "HISS": 2.53, "r²SCAN": 2.37}}, "against interstitial H, as found at one place 8.0 Å into the In₀.₅Ga₀.₅As": {"at the valence edge, where HSE06 gives that the charge +1": {"HSE06": 0.22, "r²SCAN": 0.69}, "at mid-gap, where HSE06 gives that the charge +1": {"HSE06": 0.74, "r²SCAN": 0.88}, "at the conduction edge, where HSE06 gives that the charge +1": {"HSE06": 1.26, "r²SCAN": 1.07}}}, "reaction_energy_at_mid-gap_eV": {"exchanging atoms with H₂ molecules": {"HSE06": 0.2, "HISS": 0.15, "r²SCAN": 0.06}}, "effect on the gap of In₀.₅Ga₀.₅As": {"bare, it has the charge +1 across the gap, as a fixed charge or an ionised donor; with the passivant, it is neutral across the gap": ["HSE06", "HISS", "r²SCAN"]}, "lowest_held_charges_as_the_Fermi_level_rises_through_that_gap": {"bare": {"HSE06": ["+1"], "HISS": ["+1"], "TASK": ["+1"], "r²SCAN": ["+1"]}, "passivated": {"HSE06": ["0"], "HISS": ["0"], "r²SCAN": ["0"]}}, "charge_transition_levels_eV": {"bare": {"+1/0": {"HSE06": 1.23, "HISS": 1.44, "TASK": 1.09, "r²SCAN": 0.91}, "0/−1": {"HSE06": 1.24, "HISS": 1.52, "TASK": 1.29, "r²SCAN": 0.99}}, "passivated": "No deep level was found."}, "agreement_of_the_functionals": {"spread_of_the_binding_energy_at_mid-gap": "0.20 eV, or 10% of HSE06's binding energy", "all_give_the_reaction_with_the_elements_one_sign": true, "all_give_one_effect_on_the_gap": true}, "bare_at_mid-gap_in_HSE06": [{"charge": "+1", "net_spin_moment_mu_B": 0, "atoms": [{"atom": "Ga5", "bonds_angstrom": {"As17": 2.429, "As6": 2.46, "As1": 2.465}, "bond_angles_degrees": [113.7, 122.4, 122.9], "iao_charge": 0.24, "iao_charge_in_the_clean_stack": 0.08}], "largest_move_of_a_host_atom_angstrom": {"within 5 Å": 0.57, "beyond": 0.07}, "included_correction_for_periodic_images_eV": 0.06}], "passivated_in_HSE06": [{"charge": "0", "net_spin_moment_mu_B": 0, "atoms": [{"atom": "Ga5", "bonds_angstrom": {"H118": 1.574, "As17": 2.488, "As6": 2.531, "As1": 2.542}, "bond_angles_degrees": [104.2, 107.2, 107.8, 107.8, 114.3, 115.1], "iao_charge": 0.08, "iao_charge_in_the_clean_stack": 0.08}, {"atom": "H118", "bonds_angstrom": {"Ga5": 1.574}, "iao_charge": -0.12, "iao_charge_in_the_clean_stack": -0.12}], "distances_across_the_defect_angstrom": {"Ga5–H118": 1.57}, "largest_move_of_a_host_atom_angstrom": {"within 5 Å": 0.0, "beyond": 0.01}, "included_correction_for_periodic_images_eV": 0.0, "near_atoms_angstrom": {"H118": [0.54, 0.0, -0.58], "Ga5": [-0.54, 0.0, 0.58], "As17": [0.81, -0.03, 2.67], "As6": [-2.01, 2.03, 0.28], "As1": [-1.98, -2.07, 0.23], "O233": [-1.22, 1.07, -2.9], "O202": [1.25, -0.46, -3.26], "Al255": [-0.34, -0.28, -3.68], "O207": [1.32, -3.34, -1.3], "Al257": [-0.38, 2.67, -2.82], "In21": [2.43, 2.01, 2.56], "Al221": [2.84, -2.59, -1.47], "O117": [0.62, 3.68, -1.86], "O261": [-1.13, -1.91, -3.59], "As12": [3.72, 2.06, 0.27], "Ga2": [-0.87, -4.1, 0.96], "Ga4": [-0.9, 4.1, 0.91], "In15": [-3.36, 2.02, 2.53], "In18": [-3.41, -2.07, 2.44]}}], "hydrogen's_vibrations_in_r²SCAN": {"charge": "0", "stretches_with_only_that_bond's_atoms_moving_per_cm": [{"bond": "Ga5–H118", "length_angstrom": 1.57, "with_H": {"harmonic": 1864, "anharmonic_fundamental": 1800}, "with_D": {"harmonic": 1328, "anharmonic_fundamental": 1295}}], "harmonic_modes_of_its_H_with_all_other_atoms_held_per_cm": [539, 560, 1853], "their_zero_point_energy_eV": {"H": 0.183, "D": 0.129}}, "higher_forms_with_the_passivant": {"charge 0": {"r²SCAN": [{"eV_higher": 0.72, "net_spin_moment_mu_B": 0, "new_bonds_angstrom": {"H118–Al255": 1.71}, "broken_bonds_angstrom": {"O165–Al255": 2.98}}]}}, "run_times": ["r²SCAN relaxation in our DFT code, 28 runs (261 to 263 atoms): 142 to 1,095 s each on 16 vCPUs (AMD EPYC, AMD EPYC 9755, Intel Xeon, Intel Xeon 6975P-C).", "search of the defect's forms with the learned potential PET-MAD, 4 runs (261 to 263 atoms): 148 to 324 s each on 16 vCPUs (AMD EPYC, Intel Xeon).", "r²SCAN single point with a search for lower states in our DFT code, 10 runs (261 to 263 atoms): 119 to 466 s each on 32 vCPUs (AMD EPYC, AMD EPYC 9755, Intel Xeon).", "r²SCAN rough single points on the proposed forms in our DFT code, 10 runs (261 to 263 atoms): 92 to 341 s each on 16 vCPUs (AMD EPYC, Intel Xeon, Intel Xeon 6975P-C).", "r²SCAN relaxation in our DFT code, 12 runs (261 to 263 atoms): 173 to 1,976 s each on 32 vCPUs (AMD EPYC, AMD EPYC 9755, Intel Xeon).", "HSE06 relaxation in our DFT code, 5 runs (261 to 262 atoms): 20 to 40 s each on one H200.", "HSE06 single point with a search for lower states in our DFT code, 5 runs (261 to 262 atoms): 54 to 59 s each on one H200.", "HISS single point with a search for lower states in our DFT code, 4 runs (261 to 262 atoms): 71 to 74 s each on one H200.", "HISS single point with a search for lower states in our DFT code (262 atoms): 85 s on one H100.", "TASK single point with a search for lower states in our DFT code, 4 runs (261 to 262 atoms): 118 to 182 s each on 32 vCPUs (AMD EPYC, Intel Xeon).", "relaxations with a learned potential, and not DFT, 7 runs (262 to 263 atoms): 6 to 12 s each on one shared H100.", "r²SCAN displacements of hydrogen in our DFT code (262 atoms): 535 s on 16 vCPUs (AMD EPYC).", "HSE06 relaxation in our DFT code, 4 runs (263 atoms): 23 to 42 s each on one H100.", "HSE06 single point with a search for lower states in our DFT code, 3 runs (263 atoms): 54 to 77 s each on one H100."]}